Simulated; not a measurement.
{"formula": "YbNbO4", "space_group": "C2/c", "property": "electronic permittivity and Born charges", "method": {"name": "HSE06 perturbation theory, with the ions held, on the structure from r²SCAN, in its magnetic order", "program": "dft", "known_error": "In our tests of HSE06 on 15 magnetic insulators, beside four in which it gave no value or didn't finish, the electronic permittivity was typically 6% from the measured one, and no crystal's mean error was much over 10%, except in two compounds of Eu, whose values were 20 and 51% too high."}, "notes": ["The indices and the reflectance, at normal incidence, hold well below the gap and above the vibrations, and the polarisability is by Clausius and Mossotti's relation. A single permittivity is a mean over directions, and the single index and the reflectance follow from the mean electronic permittivity. The principal indices are listed lowest first, and the birefringence is their spread.", "Tensors have x along a and y in the plane of a and b, and a Born tensor is that of the atom at its site's listed position, with a row for each direction of the field. An element's sites are numbered in the structure's order.", "The structure's stability wasn't tested in HSE06.", "The values leave out spin–orbit coupling.", "The remaining notes are on the crystal's structure and ground state.", "r²SCAN binds trivalent Yb too weakly, by about 0.6 eV for each Yb atom beyond its usual error, and divalent YbCl₂ by 0.4, in our tests against measurement. It also puts Yb's filled 4f levels too high, which narrows the gap of a compound of divalent Yb or closes it.", "Beside the open 4f shell of trivalent Ce, Eu or Yb, the gap in r²SCAN usually opens at the 4f levels, and was 4 to 8 times too narrow in our tests on five oxides.", "With spin–orbit coupling a gap in r²SCAN is usually too narrow, so it needn't be nearer the real one than the gap without.", "r²SCAN can choose the wrong magnetic order, or give one to a crystal that really has none."], "caution": "Some of these results are doubtful; see the notes after them.", "values": {"electronic_permittivity": 4.38, "refractive_index": 2.09, "principal_refractive_indices": [2.057, 2.067, 2.155], "birefringence": 0.098, "reflectance_below_the_gap": 0.125, "electronic_polarisability_Å3_per_formula_unit": 9.03, "electronic_permittivity_tensor": [[4.5, 0, -0.18], [0, 4.23, 0], [-0.18, 0, 4.42]], "born_charges_e": [{"site": "Yb", "mean": 4.18, "tensor": [[4.39, 0, -0.11], [0, 3.87, 0], [0.36, 0, 4.28]]}, {"site": "Nb", "mean": 5.63, "tensor": [[5.83, 0, -0.46], [0, 5.45, 0], [-1.01, 0, 5.6]]}, {"site": "O1", "mean": -2.45, "tensor": [[-3.31, 0.99, 0.32], [0.98, -2.48, -0.48], [0.37, -0.36, -1.54]]}, {"site": "O2", "mean": -2.46, "tensor": [[-1.8, 0.11, -0.04], [-0.02, -2.18, -0.7], [-0.05, -0.71, -3.4]]}]}, "structure": {"cell": {"a": 7.029, "b": 10.821, "c": 5.065, "beta": 132.15}, "sites": [["Yb", "4e", 0, 0.1279, 0.25], ["Nb", "4e", 0, 0.6099, 0.25], ["O", "8f", 0.1652, 0.2871, 0.6652], ["O", "8f", 0.2485, 0.4685, 0.2053]], "relaxed_in": "r²SCAN", "starting_structure": "a calculated one from the Materials Project"}, "ground_state": {"method": "r²SCAN", "program": "dft", "energy_above_hull_meV_per_atom": 0, "magnetic_order": "ferromagnetic", "kind_of_order_is_decided_in_this_method": false}, "notes_on_the_results": {"notes": ["Where the gap without exact exchange is narrow or closed, as it is here, HSE06's electronic permittivity can be far off.", "The remaining notes are on the crystal's structure and ground state.", "The magnetic order is undecided, since the lowest states are too close to rank with confidence.", "The gap depends on the order: in r²SCAN and on the same k-points, another state, with opposed spins and no net moment, has a gap that is 0.10 eV wider."]}, "run_times": {"this_property": ["HSE06 single point (12 atoms, 60 k-points, spin-polarised): 4.3 min on 16 vCPUs (AMD EPYC).", "HSE06 DFPT permittivity and Born charges with their ground state (12 atoms, 60 k-points, spin-polarised): 22 min on 32 vCPUs (AMD EPYC).", "Together these used 13 vCPU-hours."]}}